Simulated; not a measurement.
{"formula": "BaIn2Sn4", "space_group": "Cmmm", "property": "relaxed structure and formation energy", "method": {"name": "r²SCAN", "program": "dft", "known_error": "On alloys and other crystals with few anions or none in our tests, it missed measured formation enthalpies by 0.05 eV per atom and volumes by 1.5% on average. Its competing phases and elements may have used any of our builds. Put on one zero, their energies agreed within 0.13 meV per atom in nine of ten, but about one magnetic run in fifty ended in another state."}, "notes": ["A learned potential took the relaxation's first steps, and DFT finished it. No distortion of lower symmetry was looked for, except any that an order of spins or orbitals brings, so the crystal may be unstable against one.", "The values with spin–orbit coupling rest on a further run, with no atom moved. All the others leave it out.", "The hull is built from a list of measured and predicted phases of these elements, in the same method. Most of those were relaxed by a learned potential and then loosely by DFT, which in a few left the potential's cell as it was.", "The states at the Fermi level are averaged over about 0.1 eV.", "A label such as Sn1 counts that element's sites, in the structure's order.", "The formation energy is relative to bcc Ba, tetragonal In and grey Sn.", "Our list of phases has no other structure of this formula, so none was compared.", "r²SCAN puts grey tin, the reference for Sn, about 0.1 eV per atom too far below white tin, the metal (against the real difference in Mehl et al., arXiv:2010.07168). So a metal's formation energy can be about 0.1 eV too high for each Sn atom, as our fit to measured intermetallics also finds, with a wide scatter. That changes its energy above the hull only where elemental Sn is a competing phase."], "structure": {"cell": {"a": 5.74, "b": 13.817, "c": 5.441}, "sites": [["Ba", "2a", 0, 0, 0], ["In", "4j", 0, 0.3957, 0.5], ["Sn", "4i", 0, 0.2849, 0], ["Sn", "4j", 0, 0.1741, 0.5]], "relaxed_in": "r²SCAN", "before_relaxation": {"source": "a calculated one from the Alexandria database", "space_group": "Cmmm", "cell": {"a": 5.724, "b": 13.902, "c": 5.551}, "sites": [["Ba", "2a", 0, 0, 0], ["In", "4j", 0, 0.3963, 0.5], ["Sn", "4i", 0, 0.2872, 0], ["Sn", "4j", 0, 0.1754, 0.5]]}}, "values": {"formation_energy_eV_per_atom": -0.228, "energy_above_hull_meV_per_atom": 104, "cohesive_energy_eV_per_atom": 3.07, "band_gap_eV": 0.0, "states_at_fermi_level_per_eV_per_atom": 0.4, "unenhanced_sommerfeld_coefficient_mJ_per_K2_per_mol_of_atoms": 0.95, "density_g_per_cm3": 6.48, "volume_Å3_per_atom": 30.82, "magnetic_order": "none", "formation_energy_with_spin_orbit_eV_per_atom": -0.229, "band_gap_with_spin_orbit_eV": 0.0, "states_at_fermi_level_with_spin_orbit_per_eV_per_atom": 0.41, "dimensions_of_bonding": 3, "is_polar": false, "nearest_neighbours_Å": {"In–In": 2.88, "In–Sn": 3.03, "Sn–Sn": 3.03, "Ba–Sn": 3.63}, "neighbours": {"Ba": "10 Sn (4 at 3.63, 2 at 3.94 and 4 at 4.13 Å) and 8 In at 4.21 Å", "In": "1 In at 2.88 Å, 5 Sn (2 at 3.03, 1 at 3.06 and 2 at 3.12 Å) and 4 Ba at 4.21 Å", "Sn1": "4 Sn (2 at 3.03 and 2 at 3.12 Å), 2 In at 3.12 Å and 3 Ba (1 at 3.94 and 2 at 4.13 Å) [4 more Sn at 3.99 Å]", "Sn2": "3 In (2 at 3.03 and 1 at 3.06 Å), 4 Sn (2 at 3.12 and 2 at 3.55 Å) and 2 Ba at 3.63 Å"}, "lowest_mixture_of_other_formulas": [{"formula": "Sn", "share_of_atoms": 0.429}, {"formula": "BaIn4", "space_group": "I4/mmm", "share_of_atoms": 0.357, "formation_energy_eV_per_atom": -0.513, "structure_is_from": "the Materials Project"}, {"formula": "BaSn2", "space_group": "P-3m1", "share_of_atoms": 0.214, "formation_energy_eV_per_atom": -0.696, "structure_is_from": "the Materials Project"}], "energy_above_that_mixture_meV_per_atom": 104}, "notes_on_the_results": {"notes": ["No lower state came from starting with parallel or opposed spins."]}, "run_times": {"relaxation_and_ground_state": ["The learned potential PET-MAD, first guess at the structure, which DFT may not use (7 atoms): 11 s on 4 vCPUs (AMD EPYC).", "r²SCAN single point, 7 runs (7 atoms): from 7 s (160 k-points, light settings) to 18 s (160 k-points, spin-polarised, light settings) on 4 vCPUs (AMD EPYC), summing to 89 s.", "r²SCAN single point, 4 runs (14 atoms, 80 k-points, spin-polarised, light settings): 9 to 11 s each on 16 vCPUs, summing to 39 s.", "r²SCAN relaxation, 2 runs (7 atoms): 10 s (200 k-points, 6 steps) and 14 s (400 k-points, 5 steps) on 16 vCPUs (AMD EPYC).", "r²SCAN single point with band energies (7 atoms, 200 k-points, bands at 190 k-points): 10 s on 16 vCPUs (AMD EPYC).", "r²SCAN single point with density of states (7 atoms, 90 k-points, 720-point k-mesh for the density of states): 20 s on 4 vCPUs (Intel Xeon).", "r²SCAN+SOC single point with density of states (7 atoms, 90 k-points, 720-point k-mesh for the density of states): 23 s on 16 vCPUs (AMD EPYC).", "Together these used 34 vCPU-minutes."]}}